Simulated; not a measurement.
{"material": "amorphous SiO₂/largely crystalline HfO₂ with an oxide layer of 75% B and 25% Pm", "family": "dipole layers between amorphous silica and largely crystalline hafnia", "design": {"dopant": "B", "codopant": "Pm", "share": 25}, "added_cations_1e14_per_cm2": {"B": 5.44, "Pm": 1.81}, "method": "Learned potentials made this structure. NEP89 quenched the two films, and PET-MAD relaxed them, and then, with every mass set to 25 u, melted the middle of the stack at 5000 K, held it at 3200 K for 4.5 ps, cooled it to 1400 K in 9 ps and then to 100 K, and relaxed it. r²SCAN in our DFT code at 500 eV (PAW, Γ point, dipole correction) then relaxed it for up to 12 steps, towards 0.12 eV/Å. Atoms tagged 0 stayed where the potentials put them, and those tagged 2 moved as one body. The undoped stacks' and crystalline oxides' values were calculated beforehand in our DFT code, with the same PAW files. A threshold shift is the vacuum step of a blank, which is the same stack with a layer of HfO₂, less this stack's. The learned potential is poor for open 4f shells, so it melted La in place of Pm, and only the DFT relaxation tells the two apart. There Pm is trivalent, with its 4f electrons held in the core, so their levels are left out of the gap.", "check_against_measurements": "This method missed its check: for six elements, differences between mean shifts were 0.32 V off, where 0.25 was allowed and predicting no change gives 0.44. That supports a large change's direction, and not its size. The other quantities are unchecked. No measured shift was compared for B. No measured shift was compared for Pm.", "limits": "There is no silicon channel, gate metal or fixed charge, and the layer was put at the interface by hand. The potentials have no explicit long-range electrostatics. PET-MAD's energies favour large dipoles more than r²SCAN's do, so it probably exaggerates differences between layers. The slab's free faces can set its gap. The melt's height is fixed by an assumed volume for each oxide, which the added thickness mostly repeats.", "note": "This is one small glass. Its step scatters from glass to glass by 0.6 to 1.2 V, depending on the layer, so only the mean of many is a prediction. A state's shares are as our DFT code divides it among the atoms, and another division would give other shares.", "caution": "Some of these results are doubtful; see the notes after them.", "zero_of_the_shifts": "The blank only adds HfO₂ to HfO₂, which should shift nothing, yet its vacuum step lies 0.26 ± 0.05 V from that of the stack with no layer, for an unknown cause. So the zero of these shifts is unsure by about that much, and those from the blank were mostly more negative than the measured ones.", "threshold_shift_of_all_cells_V": {"mean": -0.311, "standard_error": 0.077, "cells": 128, "mean_from_the_stack_with_no_layer": -0.047}, "r2SCAN": {"vacuum_step_hafnia_less_silica_eV": -1.372, "slab_gap_eV": 4.372, "highest_filled_state_shares": {"O": 0.94, "Si": 0.0, "Hf": 0.02, "B": 0.02, "Pm": 0.01}, "lowest_empty_state_shares": {"O": 0.4, "Si": 0.0, "Hf": 0.6, "B": 0.0, "Pm": 0.0}, "threshold_shift_V": 0.345, "largest_force_left_eV_per_angstrom": 0.044, "dopants": {"B": {"effective_coordination_number": 2.77, "oxygen_bond_angstrom": 1.35, "share_of_its_oxygens_on_Si": 0.47, "share_of_its_oxygens_on_Hf": 0.35}, "Pm": {"effective_coordination_number": 3.64, "oxygen_bond_angstrom": 2.234, "share_of_its_oxygens_on_Si": 0.43, "share_of_its_oxygens_on_Hf": 0.29}}, "Si_O_Si_bridges": 42, "oxygens_on_one_Si": 12, "O_O_bonds": 0}, "structure_from_the_learned_potentials": {"cell_angstrom": [10.5, 10.5, 29.0], "elements": "O Si O Si O O O O O O Si O Si O O O O Si O Si O O O Si O O Si O O O O Si Si Si O O Si O Si O O O O O O O Si Si Si O Si O Si Si O Si O O O O Si O Si Si O O O O O O Si O O Hf O O O O O O O Hf O O Hf O O Hf Hf Hf Hf O O O O O Hf O O O O O Hf O Hf Hf Hf O Hf O Hf Hf O O O Hf O Hf Hf O O O O Hf O O O O O O Hf O O Hf O O Hf O O Hf Hf O O O O B O B O O B B Pm Pm O O B O O O B O O O", "tags": "10001100010110110101101110011001111100011100111000100111100001000000010011211212221112221112221121211221212112211211211221221222211222112112221111111111111111111111", "positions_angstrom": [[1.009, 3.558, 10.22], [8.499, 0.38, 6.53], [6.005, 5.307, 8.122], [9.253, 5.872, 7.065], [6.087, 1.63, 12.389], [6.742, 3.878, 10.274], [2.183, 1.842, 8.31], [8.112, 10.235, 7.973], [0.698, 2.908, 6.39], [6.496, 8.958, 9.57], [9.8, 2.844, 7.237], [9.176, 6.301, 13.48], [0.971, 2.087, 9.434], [5.594, 0.103, 7.503], [2.818, 3.576, 12.003], [8.716, 1.477, 11.464], [1.512, 9.627, 7.979], [7.404, 8.622, 10.895], [10.091, 1.973, 8.574], [9.634, 7.112, 9.866], [4.238, 3.962, 9.654], [7.318, 10.379, 5.518], [6.67, 1.01, 9.844], [3.794, 4.506, 11.102], [7.171, 9.874, 11.909], [7.854, 5.862, 6.232], [1.434, 7.113, 6.215], [1.385, 9.38, 16.341], [2.963, 8.332, 9.876], [1.994, 0.681, 5.95], [9.397, 4.352, 7.603], [2.793, 8.726, 15.822], [10.266, 1.225, 11.932], [1.199, 3.768, 11.858], [0.7, 7.194, 10.287], [7.169, 7.283, 11.825], [5.011, 2.874, 6.315], [5.503, 6.865, 6.014], [4.252, 7.87, 6.022], [8.948, 8.487, 10.39], [2.516, 7.996, 12.233], [0.781, 1.001, 10.63], [9.069, 6.907, 8.328], [4.816, 9.271, 5.306], [9.095, 5.892, 10.796], [2.998, 5.883, 10.84], [8.232, 6.057, 12.16], [2.5, 8.381, 8.371], [2.096, 2.129, 6.706], [8.59, 2.023, 6.507], [2.22, 7.273, 10.836], [5.71, 4.23, 5.734], [5.738, 3.947, 8.998], [0.28, 6.181, 13.774], [7.438, 4.681, 12.4], [7.17, 0.982, 11.416], [0.872, 5.212, 12.597], [1.685, 7.072, 7.835], [0.053, 6.23, 6.097], [9.991, 10.393, 6.224], [1.025, 9.971, 6.449], [5.167, 4.689, 11.942], [6.66, 10.376, 8.685], [6.28, 5.552, 6.521], [3.852, 8.416, 7.489], [5.303, 1.534, 5.433], [3.381, 3.003, 6.281], [5.571, 2.79, 7.859], [1.128, 8.597, 5.62], [0.306, 2.648, 12.584], [5.718, 0.02, 5.88], [2.946, 6.941, 5.53], [4.471, 3.979, 16.194], [8.21, 9.171, 18.352], [6.378, 9.164, 21.874], [6.447, 5.337, 18.093], [1.124, 7.844, 19.862], [6.376, 3.917, 21.875], [6.396, 0.178, 17.805], [8.129, 3.591, 23.686], [8.128, 8.842, 23.687], [4.626, 5.032, 22.169], [9.917, 0.049, 18.054], [1.058, 0.098, 20.07], [9.826, 1.377, 19.563], [9.877, 9.165, 21.87], [1.135, 1.149, 23.634], [8.127, 10.28, 22.16], [0.967, 4.006, 18.133], [2.824, 1.634, 19.593], [8.063, 4.059, 18.497], [9.88, 1.191, 21.679], [4.629, 1.149, 23.633], [2.875, 3.918, 21.876], [4.716, 2.528, 19.787], [6.366, 0.768, 15.44], [4.629, 10.279, 22.161], [4.834, 10.494, 19.984], [1.126, 3.589, 23.694], [9.911, 8.064, 18.011], [9.735, 5.23, 18.105], [6.378, 6.441, 21.684], [2.877, 7.695, 23.265], [8.1, 5.275, 20.089], [2.877, 2.442, 23.261], [4.825, 3.947, 18.28], [9.878, 2.445, 23.262], [9.572, 2.711, 17.776], [1.136, 9.341, 18.428], [1.123, 8.842, 23.688], [1.127, 5.03, 22.168], [9.903, 6.659, 19.553], [6.357, 8.192, 18.128], [2.88, 1.195, 21.673], [8.084, 0.001, 19.954], [2.79, 6.693, 19.526], [4.623, 3.589, 23.689], [6.331, 6.744, 19.566], [4.582, 9.282, 18.33], [9.881, 3.914, 21.874], [8.12, 1.152, 23.631], [1.192, 5.299, 19.953], [1.134, 6.402, 23.637], [1.126, 10.281, 22.16], [4.544, 7.795, 19.815], [2.882, 6.445, 21.681], [2.876, 9.17, 21.879], [9.877, 6.441, 21.684], [8.129, 6.401, 23.639], [1.96, 5.714, 17.396], [6.404, 1.398, 19.548], [6.376, 1.192, 21.675], [4.629, 8.839, 23.687], [6.378, 7.693, 23.266], [0.954, 2.578, 19.632], [8.149, 2.568, 19.89], [9.878, 7.697, 23.263], [4.473, 5.291, 19.819], [2.865, 8.135, 18.035], [6.376, 2.444, 23.259], [8.129, 5.031, 22.166], [4.628, 6.398, 23.643], [2.877, 0.196, 18.264], [0.892, 3.03, 16.375], [4.235, 9.35, 16.19], [6.866, 0.076, 16.452], [10.372, 0.03, 12.962], [10.181, 2.437, 16.46], [2.682, 7.1, 15.607], [0.748, 7.77, 13.749], [4.066, 3.048, 15.443], [6.427, 4.35, 11.544], [4.926, 0.33, 13.885], [9.95, 10.069, 15.104], [8.153, 7.738, 19.821], [6.476, 2.808, 17.999], [1.803, 6.176, 16.109], [7.878, 9.643, 16.314], [0.773, 5.716, 15.269], [2.672, 9.205, 14.184], [1.96, 8.335, 13.395], [3.689, 2.121, 14.688], [2.906, 3.274, 18.287], [9.556, 1.681, 15.58]]}, "structure_after_r2SCAN": {"cell_angstrom": [10.5, 10.5, 29.0], "elements": "O Si O Si O O O O O O Si O Si O O O O Si O Si O O O Si O O Si O O O O Si Si Si O O Si O Si O O O O O O O Si Si Si O Si O Si Si O Si O O O O Si O Si Si O O O O O O Si O O Hf O O O O O O O Hf O O Hf O O Hf Hf Hf Hf O O O O O Hf O O O O O Hf O Hf Hf Hf O Hf O Hf Hf O O O Hf O Hf Hf O O O O Hf O O O O O O Hf O O Hf O O Hf O O Hf Hf O O O O B O B O O B B Pm Pm O O B O O O B O O O", "tags": "10001100010110110101101110011001111100011100111000100111100001000000010011211212221112221112221121211221212112211211211221221222211222112112221111111111111111111111", "positions_angstrom": [[0.978, 3.558, 10.191], [8.499, 0.38, 6.53], [6.005, 5.307, 8.122], [9.253, 5.872, 7.065], [5.958, 1.614, 12.309], [6.719, 3.898, 10.287], [2.183, 1.842, 8.31], [8.112, 10.235, 7.973], [0.698, 2.908, 6.39], [6.465, 8.966, 9.56], [9.8, 2.844, 7.237], [9.091, 6.33, 13.45], [0.964, 2.08, 9.432], [5.594, 0.103, 7.503], [2.764, 3.604, 11.978], [8.651, 1.544, 11.487], [1.512, 9.627, 7.979], [7.372, 8.642, 10.886], [10.091, 1.973, 8.574], [9.592, 7.112, 9.872], [4.232, 3.888, 9.632], [7.318, 10.379, 5.518], [6.673, 1.024, 9.821], [3.744, 4.487, 11.038], [7.172, 9.898, 11.889], [7.854, 5.862, 6.232], [1.434, 7.113, 6.215], [1.195, 9.446, 16.105], [2.909, 8.348, 9.895], [1.994, 0.681, 5.95], [9.397, 4.352, 7.603], [2.634, 8.836, 15.616], [10.205, 1.242, 11.918], [1.144, 3.778, 11.826], [0.656, 7.182, 10.282], [7.096, 7.301, 11.796], [5.011, 2.874, 6.315], [5.503, 6.865, 6.014], [4.252, 7.87, 6.022], [8.916, 8.491, 10.391], [2.539, 7.741, 12.248], [0.741, 1.005, 10.629], [9.069, 6.907, 8.328], [4.816, 9.271, 5.306], [9.02, 5.898, 10.786], [2.941, 5.818, 10.625], [8.145, 6.075, 12.14], [2.5, 8.381, 8.371], [2.096, 2.129, 6.706], [8.59, 2.023, 6.507], [2.188, 7.206, 10.782], [5.71, 4.23, 5.734], [5.738, 3.947, 8.998], [0.198, 6.23, 13.673], [7.351, 4.712, 12.421], [7.12, 1.0, 11.406], [0.798, 5.236, 12.526], [1.685, 7.072, 7.835], [0.053, 6.23, 6.097], [9.991, 10.393, 6.224], [1.025, 9.971, 6.449], [5.093, 4.721, 11.902], [6.66, 10.376, 8.685], [6.28, 5.552, 6.521], [3.852, 8.416, 7.489], [5.303, 1.534, 5.433], [3.381, 3.003, 6.281], [5.571, 2.79, 7.859], [1.128, 8.597, 5.62], [0.275, 2.653, 12.566], [5.718, 0.02, 5.88], [2.946, 6.941, 5.53], [4.236, 4.16, 15.958], [8.0, 9.225, 18.129], [6.158, 9.223, 21.63], [6.238, 5.4, 17.859], [0.916, 7.91, 19.629], [6.155, 3.976, 21.632], [6.248, 0.23, 17.581], [7.908, 3.65, 23.442], [7.908, 8.901, 23.443], [4.406, 5.09, 21.925], [9.712, 0.099, 17.808], [0.841, 0.17, 19.828], [9.608, 1.44, 19.312], [9.656, 9.224, 21.627], [0.914, 1.208, 23.39], [7.906, 10.339, 21.917], [0.78, 4.07, 17.893], [2.613, 1.701, 19.354], [7.855, 4.118, 18.236], [9.66, 1.249, 21.436], [4.408, 1.208, 23.389], [2.654, 3.977, 21.632], [4.504, 2.604, 19.554], [6.189, 0.826, 15.231], [4.408, 10.338, 21.918], [4.623, 10.571, 19.742], [0.905, 3.648, 23.45], [9.709, 8.115, 17.775], [9.545, 5.286, 17.863], [6.157, 6.5, 21.44], [2.656, 7.754, 23.022], [7.896, 5.33, 19.834], [2.656, 2.501, 23.017], [4.608, 4.022, 18.053], [9.657, 2.503, 23.018], [9.353, 2.751, 17.515], [0.929, 9.406, 18.207], [0.902, 8.901, 23.444], [0.907, 5.088, 21.925], [9.695, 6.712, 19.312], [6.149, 8.246, 17.892], [2.659, 1.254, 21.43], [7.878, 0.065, 19.72], [2.583, 6.764, 19.289], [4.403, 3.648, 23.446], [6.12, 6.8, 19.324], [4.39, 9.355, 18.114], [9.66, 3.973, 21.631], [7.9, 1.211, 23.387], [0.972, 5.364, 19.719], [0.913, 6.46, 23.394], [0.906, 10.34, 21.917], [4.34, 7.862, 19.585], [2.661, 6.504, 21.438], [2.655, 9.228, 21.635], [9.656, 6.5, 21.44], [7.909, 6.46, 23.396], [1.89, 5.792, 17.254], [6.193, 1.474, 19.306], [6.155, 1.25, 21.431], [4.408, 8.898, 23.443], [6.158, 7.752, 23.022], [0.733, 2.65, 19.376], [7.934, 2.638, 19.639], [9.657, 7.756, 23.019], [4.264, 5.356, 19.591], [2.667, 8.235, 17.815], [6.155, 2.503, 23.015], [7.909, 5.09, 21.922], [4.407, 6.457, 23.4], [2.663, 0.273, 18.032], [0.672, 3.129, 16.12], [4.057, 9.496, 15.985], [6.702, 0.126, 16.222], [10.296, 0.016, 12.911], [9.989, 2.479, 16.21], [2.588, 7.203, 15.444], [0.637, 7.829, 13.592], [3.851, 3.21, 15.222], [6.361, 4.377, 11.541], [4.691, 0.468, 13.775], [9.762, 10.073, 14.984], [7.943, 7.798, 19.586], [6.247, 2.873, 17.757], [1.734, 6.27, 15.969], [7.706, 9.684, 16.073], [0.695, 5.798, 15.169], [2.559, 9.286, 13.97], [1.885, 8.317, 13.259], [3.51, 2.234, 14.514], [2.701, 3.306, 18.026], [9.412, 1.666, 15.35]]}, "notes_on_the_results": {"known_limit": "Where our DFT code holds a lanthanide's 4f shell in the core, it uses pslibrary's PAW files with an added f projector. That projector was set by agreement with VASP, so a repeat in VASP isn't wholly independent. "}, "run_times": ["melt and quench of 2 cells with the learned potential PET-MAD, 64 runs (164 atoms): 3,337 to 7,454 s each on 4 vCPUs (AMD EPYC).", "r²SCAN relaxation in our DFT code, 128 runs (164 atoms): 127 to 736 s each on 16 vCPUs (AMD EPYC, Intel Xeon).", "HSE06 single point in our DFT code, 4 runs (164 atoms): 388 to 731 s each on 16 vCPUs (AMD EPYC, Intel Xeon)."]}